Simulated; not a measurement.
{"formula": "W", "space_group": "Im-3m", "property": "vacancy", "of": {"defect": "W vacancy", "charge": 0}, "method": {"name": "r²SCAN supercell, relaxed in a fixed cell", "program": "dft", "known_error": "In 25 pure metals the vacancy's energy was 0.3 eV from the measured one on average and up to 1.1 eV off; no alloy or metallic compound was checked, and of magnetic compounds only two oxides, whose O vacancies were 0.3 and 0.9 eV too high."}, "notes": ["It is in a supercell of 54 atoms that repeats every 9.5 Å.", "The values leave out spin–orbit coupling."], "values": {"formation_energy_with_its_atom_put_in_its_element_eV": 3.64, "the_same_with_no_atom_moved_eV": 3.73, "element_as": "bcc W (space group Im-3m)", "change_of_net_moment_muB": 0.0}, "measured": ["The measured formation enthalpy of a vacancy is 3.76 ± 0.39 eV, from 300 to 3,633 K, by positron annihilation (Smedskjaer et al., 1985).", "Measured on W (Im-3m): vacancy formation energy 4 eV (positron annihilation)."], "structure": {"cell": {"a": 3.169}, "sites": [["W", "2a", 0, 0, 0]], "relaxed_in": "r²SCAN", "starting_structure": "a measured one from the Crystallography Open Database"}, "ground_state": {"method": "r²SCAN", "program": "dft", "energy_above_hull_meV_per_atom": 0, "magnetic_order": "none"}, "notes_on_the_results": {"notes": ["Relaxing moves the nearest atoms: 14 W by 0.02 Å inwards on average.", "A learned potential (PET-OMat) gave DFT its first guess, and found no other low minimum by pushing the atoms around this vacancy."]}, "run_times": {"this_property": ["The learned potential PET-OMat, relaxations of a supercell with a vacancy (53 atoms, 1 defect position): 26 s on 16 vCPUs (AMD EPYC).", "r²SCAN relaxation in a fixed cell, 2 runs (3×3×3 k-mesh, 3 steps): 63 s (54 atoms) and 86 s (53 atoms) on 16 vCPUs (AMD EPYC).", "r²SCAN single point, 3 runs (53 atoms): from 55 s (3×3×3 k-mesh, spin-polarised) to 80 s (256 k-points) on 16 vCPUs, summing to 3.6 min.", "r²SCAN single point, 3 runs: from 1 s (1 atom, 1,458 k-points) to 73 s (53 atoms, 3×3×3 k-mesh) on 4 vCPUs, summing to 76 s.", "Together these used 1.8 vCPU-hours.", "Its runs, timed or not, include those on the perfect crystal, but not any shared ones behind its element's energy."]}}